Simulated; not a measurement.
{"formula": "KCaPuF6", "space_group": "P-31c", "property": "magnetic ground state among collinear orders", "method": {"name": "r²SCAN+U (U = 1 eV on Pu)", "program": "dft", "known_error": "Our tests don't give its error for the magnetic order of a compound of Np or Pu, and it can choose the wrong order, or give one to a crystal that really has none."}, "notes": ["The moments are spins alone, and a site's is that within a sphere whose radius is about 0.4 of its atom's shortest bond.", "The values with spin–orbit coupling rest on a further run, with no atom moved and the spins started along c. All the others leave it out. A small change in an actinide's spin doesn't show that the coupling matters little.", "The moments on plutonium are the spins alone, without the orbital moment, which opposes the spin and is usually as large or larger. The real moments on plutonium, and their order, may be quite different, or they may vanish. With five 5f electrons plutonium's real moment is about 1 μB at most, and with six it is zero, so a larger spin here doesn't mean a larger real moment.", "With spin–orbit coupling a gap in r²SCAN+U is usually too narrow, so it needn't be nearer the real one than the gap without."], "caution": "Some of these results are doubtful; see the notes after them.", "structure": {"cell": {"a": 6.266, "c": 9.975}, "sites": [["K", "2b", 0, 0, 0], ["Ca", "2c", "1/3", "2/3", 0.25], ["Pu", "2d", "2/3", "1/3", 0.25], ["F", "12i", 0.0046, 0.3674, 0.1394]], "relaxed_in": "r²SCAN+U (U = 1 eV on Pu)", "starting_structure": "a calculated one from the Alexandria database"}, "values": {"magnetic_order": "ferromagnetic", "kind_of_order_is_decided_in_this_method": false, "net_moment_μB_per_formula_unit": 5.0, "magnetisation_T": 0.34, "site_moments_μB": {"Pu": 4.39}, "with_spin_orbit": {"sizes_of_spin_moments_μB": {"Pu": 4.24}, "net_spin_moment_μB_per_formula_unit": 4.86}, "without_it_on_the_same_k_points": {"sizes_of_spin_moments_μB": {"Pu": 4.39}, "net_spin_moment_μB_per_formula_unit": 5.0}, "list_of_orders": [{"order": "parallel spins", "energy_meV_per_magnetic_atom": 0}, {"order": "spins opposed in half of the Pu–Pu pairs at 6.16 Å and none at 6.26 Å", "energy_meV_per_magnetic_atom": 0.0}, {"order": "spins opposed in half of the Pu–Pu pairs at 6.16 Å and half at 6.26 Å", "energy_meV_per_magnetic_atom": 0.0}, {"order": "spins opposed in 1/3 of the Pu–Pu pairs at 6.16 Å and half at 6.26 Å", "energy_meV_per_magnetic_atom": 0.1}, {"order": "spins opposed in all of the Pu–Pu pairs at 6.16 Å and none at 6.26 Å", "energy_meV_per_magnetic_atom": 0.1}]}, "ground_state": {"method": "r²SCAN+U", "program": "dft", "energy_above_hull_meV_per_atom": 139}, "notes_on_the_results": {"notes": ["By their coarse meshes of k-points, the list's energies can be several meV off.", "The lowest orders that were compared lie within 1 meV per magnetic atom of each other, so in this method the crystal would order only below about 10 K, if at all, unless other pairs of spins couple more strongly.", "The magnetic order is undecided, since the lowest states are too close to rank with confidence. One of them has opposed spins and no net moment, and the values are for another.", "This is the lowest state found from ten collinear starts. The list's distances and energies, per Pu, are from rougher runs with fewer k-points, on the structure relaxed from parallel spins. The list leaves out further states, from +0.1 up.", "An order of the f orbitals strains the crystal by up to 0.4% and shifts atoms by up to 0.02 Å, which is averaged out in the structure that is given. Before that averaging, Pu has 6 F (4 at 2.29 and 2 at 2.32 Å).", "The electrons with a U may settle in several states, and this is the lowest that a search found in this cell. The orbitals with a U have less symmetry than the starting structure, and the atoms were free to follow. A run that starts from free atoms' orbitals, with high parallel spins, ends instead in a metal. That lies 60 meV per atom above the lowest state that a search of the orbitals finds, with both on a starting guess that a learned potential had relaxed and DFT hadn't."]}}